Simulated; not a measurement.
{"reaction": "AlH3(NH3) → AlH3 + NH3", "what": "Loss of NH3 from amminetrihydridoaluminium as a neutral molecule, in the gas", "ligands": {"NH3": "ammine"}, "about": "Each species is calculated as one uncharged molecule in vacuum, in its lowest form found, whatever its form in a real solid, liquid or vapour. Molecules are chosen to fill series, and some have never been made.", "series": ["Loss of NH3 from MH3(NH3) as a neutral molecule, in the gas", "Loss of L from AlH3L as a neutral molecule, in the gas", "Loss of NH3 from Al(NH3)Z3 as a neutral molecule, in the gas"], "method": {"program": "The DFT code, in Gaussian basis sets, with all electrons and scalar relativity (X2C).", "structures": "Shapes, conformers and spins were searched with the learned potential OrbMol-v2. The lowest few of each spin were then relaxed in PBE0-D3(BJ), which also gave the harmonic vibrations. That used x2c-TZVPPall on C and H, and the energies' basis on other atoms.", "energies": "Single points on those structures, each with a search for lower electronic states, in x2c-TZVPPall (quadruple zeta from K on) with added diffuse functions, and with no counterpoise correction. Open shells are unrestricted, and so is a singlet where that lowers it. Each species has the spin that is lowest in ωB97M-V, which is the main method. ωB97M(2) is a double hybrid.", "CCSD(T)": "On restricted Hartree–Fock orbitals, in x2c-TZVPPall, plus MP2's change on going to x2c-QZVPPall with added diffuse functions. Hf to Hg instead have cc-pwCVTZ-PP and cc-pwCVQZ-PP, with core potentials. The valence is correlated, with any shells just under it, and the rest is frozen. It isn't extrapolated to a complete basis.", "thermal_terms": "An ideal gas at 1 bar, of rigid rotors with PBE0-D3(BJ)'s unscaled harmonic vibrations. The entropy of modes under about 100 cm⁻¹ is damped by Grimme's formula. Only one conformer counts, so entropies and free energies of floppy molecules are rough. All the methods share these terms, and the spin–orbit shift.", "charges_and_bond_orders": "Intrinsic charges and spin populations come from the DFT code's own form of intrinsic atomic orbitals, and bond orders are Wiberg–Mayer indices in similar orbitals.", "spin_orbit_coupling": "Only degenerate radicals' first-order lowering is counted, from their PBE0 orbitals, or for a free atom from the DFT code's built-in PBE atom."}, "check_against_measurements": "On 25 measured binding enthalpies of neutral ligands (mostly CO on transition metals, and amines and ethers on group 13), ωB97M-V is off by a mean of 13 kJ/mol (12%), and misses the marks that were set beforehand. Its changes between like molecules are 52% off, and 23 of the 27 clear ones have the right sign. The other methods' mean errors are PBE0-D3(BJ) 14% (a miss), r²SCAN-D4 17% (a miss), ωB97M(2) 27% (a miss), CCSD(T) 9.9% on 18. CCSD(T)'s leaves out 2 cases with a free Cu atom or opposed spins, withheld by a rule made after this check showed that such values can be far off.", "check_of_the_search": "Of 139 random reactions that were searched again, with 2.5 times the effort and other random starts, 0 of 263 species and 2 of 32 saddles came out over 4 kJ/mol lower. The largest fall in a barrier was 41 kJ/mol (13%). The reaction enthalpies moved by a mean of 0.1 kJ/mol (0.04%). That leaves out 1 whose repeat hadn't ended.", "products_less_reactants": {"enthalpy_at_298_K_kJ_per_mol": {"ωB97M-V": 112.7, "PBE0-D3(BJ)": 117.7, "r²SCAN-D4": 120.1, "ωB97M(2)": 112.9, "CCSD(T)": 113.0}, "agreement": "The 5 values agree on its sign. They span 7 kJ/mol, or 7% of ωB97M-V's.", "its_parts_kJ_per_mol": {"ωB97M-V electronic energy": 123.4, "spin–orbit shift": 0.0, "PBE0-D3(BJ) zero-point energy": -15.7, "heating to 298 K": 5.1}, "PBE0-D3(BJ)_entropy_at_298_K_J_per_mol_K": 130, "ωB97M-V_Gibbs_energy_at_1_bar_kJ_per_mol": {"298 K": 74, "500 K": 48, "700 K": 22}, "D3(BJ)_dispersion's_part_of_PBE0's_value_kJ_per_mol": 4.7}, "the_broken_bond_in_PBE0-D3(BJ)": {"ligand": "NH3", "distances_Å": {"Al–N": 2.06}, "bond_order": 0.43, "relaxed_force_constant_N_per_m": 110, "ligand's_intrinsic_charge_e": 0.24, "ligand's_Bader_charge_e": 0.02, "electronic_energy_to_part_the_unrelaxed_fragments_kJ_per_mol": 144, "their_relaxation_afterwards_kJ_per_mol": {"the rest": -16, "the ligand": 0}}, "ceilings_on_the_rate": {"method": "A rough ceiling, as no path was searched: the equilibrium constant, times the rate at which the two products would rejoin if every collision of hard spheres 5 Å across did so, and at most kT/h. A barrier to rejoining, a change of spin or the need to line up makes the real rate lower, perhaps by powers of ten. It's the forward rate alone, in the high-pressure limit, so a small molecule at a reactor's pressure can be far slower, and a surface far faster. The rates aren't checked against measurements, and an error of 10 kJ/mol changes one 8-fold at 300 °C. The methods share their entropies, whose error can be tenfold too, and isn't in the spread.", "200 °C": {"log10_of_the_rate_per_s": {"ωB97M-V": 4.4, "PBE0-D3(BJ)": 3.9, "r²SCAN-D4": 3.6, "ωB97M(2)": 4.4, "CCSD(T)": 4.4}, "spread_across_methods_in_powers_of_ten": 0.8, "in_ωB97M-V": {"set_by": "the products' parting", "ΔH_kJ_per_mol": 112, "log10_of_the_prefactor_of_exp(−ΔH/RT)_per_s": 16.8}}, "300 °C": {"log10_of_the_rate_per_s": {"ωB97M-V": 6.5, "PBE0-D3(BJ)": 6.1, "r²SCAN-D4": 5.9, "ωB97M(2)": 6.5, "CCSD(T)": 6.5}, "spread_across_methods_in_powers_of_ten": 0.7, "in_ωB97M-V": {"set_by": "the products' parting", "ΔH_kJ_per_mol": 111, "log10_of_the_prefactor_of_exp(−ΔH/RT)_per_s": 16.7}}, "400 °C": {"log10_of_the_rate_per_s": {"ωB97M-V": 8.0, "PBE0-D3(BJ)": 7.6, "r²SCAN-D4": 7.4, "ωB97M(2)": 8.0, "CCSD(T)": 8.0}, "spread_across_methods_in_powers_of_ten": 0.6, "in_ωB97M-V": {"set_by": "the products' parting", "ΔH_kJ_per_mol": 110, "log10_of_the_prefactor_of_exp(−ΔH/RT)_per_s": 16.5}}}, "species": [{"species": "AlH3(NH3)", "name": "amminetrihydridoaluminium", "formula": "H6AlN", "spin": "singlet", "starts_relaxed": {"by the learned potential": 32, "by DFT, until clearly higher": 3}, "in_PBE0-D3(BJ)": {"bonds_to_the_centre": [{"ligand": "H", "count": 3, "distances_Å": {"Al–H": 1.601}, "bond_order": 0.91, "relaxed_force_constant_N_per_m": 193, "ligand's_intrinsic_charge_e": -0.26}, {"ligand": "NH3", "count": 1, "distances_Å": {"Al–N": 2.06}, "bond_order": 0.43, "relaxed_force_constant_N_per_m": 110, "ligand's_intrinsic_charge_e": 0.24}], "angles_degrees": {"H–Al–H": [117], "H–Al–N": [99]}, "centre's_charge_e": {"intrinsic": 0.54, "Bader": 2.27}, "dipole_moment_D": 5.37, "highest_filled_level_eV": -7.43, "orbital_gap_eV": 6.44, "zero_point_energy_kJ_per_mol": 154.4, "entropy_at_298_K_J_per_mol_K": 270, "strongest_harmonic_infrared_bands_[cm⁻¹,km/mol]": [[761, 455], [777, 485], [1244, 168], [1839, 725], [3615, 86]], "atoms_Å": "Al 0.000 0.000 0.000; H 1.149 -0.997 -0.500; H -0.934 0.669 -1.116; H -0.651 -0.284 1.436; N 1.166 1.630 0.478; H 1.842 1.398 1.196; H 1.677 1.961 -0.333; H 0.601 2.399 0.821"}}, {"species": "AlH3", "name": "aluminium trihydride", "formula": "H3Al", "spin": "singlet", "starts_relaxed": {"by the learned potential": 16, "by DFT, until clearly higher": 3}, "in_PBE0-D3(BJ)": {"bonds_to_the_centre": [{"ligand": "H", "count": 3, "distances_Å": {"Al–H": 1.584}, "bond_order": 0.93, "relaxed_force_constant_N_per_m": 212, "ligand's_intrinsic_charge_e": -0.23}], "angles_degrees": {"H–Al–H": [120]}, "centre's_charge_e": {"intrinsic": 0.7, "Bader": 2.22}, "dipole_moment_D": 0.0, "highest_filled_level_eV": -8.57, "orbital_gap_eV": 6.8, "zero_point_energy_kJ_per_mol": 48.1, "entropy_at_298_K_J_per_mol_K": 208, "strongest_harmonic_infrared_bands_[cm⁻¹,km/mol]": [[702, 324], [785, 414], [1927, 516]], "atoms_Å": "Al 0.000 0.000 0.000; H 0.311 0.949 -1.230; H 1.128 -0.303 1.071; H -1.438 -0.645 0.160"}}, {"species": "NH3", "name": "ammonia", "formula": "H3N", "smiles": "N", "spin": "singlet"}], "run_times": ["search over shapes, conformers and spins, with the learned potential OrbMol-v2, 3 runs (4 to 8 atoms): 11 to 24 s each on 4 vCPUs (AMD EPYC, Intel Xeon).", "PBE0-D3(BJ) relaxations and vibrations, in the DFT code, 3 runs (4 to 8 atoms): 7 to 66 s each on 4 vCPUs (AMD EPYC).", "single points in four functionals, with PBE0's charges and bond orders, in the DFT code, 3 runs (4 to 8 atoms): 12 to 39 s each on 4 vCPUs (AMD EPYC).", "CCSD(T) in a triple-zeta basis, and MP2 in a quadruple-zeta one, in the DFT code (8 atoms): 11 s on 8 vCPUs (AMD EPYC).", "CCSD(T) in a triple-zeta basis, and MP2 in a quadruple-zeta one, in the DFT code, 2 runs (4 atoms): 3 to 5 s each on 4 vCPUs (AMD EPYC).", "PBE0-D3(BJ) single points of the two unrelaxed fragments, in the DFT code (4 atoms): 6 s on 4 vCPUs (AMD EPYC)."]}